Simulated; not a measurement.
{"formula": "Sr2FeMoO6", "space_group": "I4/m", "property": "magnetic ground state among collinear orders", "method": {"name": "r²SCAN", "program": "dft", "known_error": "On oxides and halides that come out as metals without a U in our tests, it told rightly whether a magnet has a net moment or is an antiferromagnet in 25 of 44, and gave moments to 32 of 38 that have no magnetic order. Its competing phases and elements may have used any of our builds. Put on one zero, their energies agreed within 0.13 meV per atom in nine of ten, but about one magnetic run in fifty ended in another state."}, "notes": ["The moments are spins alone, and a site's is that within a sphere whose radius is about 0.4 of its atom's shortest bond.", "A label such as O1 counts that element's sites, in the structure's order.", "Without a U, r²SCAN can turn an insulating oxide or halide with moments into a metal.", "r²SCAN can give a metal moments that are too large, or that the real one lacks, and can choose the wrong order."], "caution": "Some of these results are doubtful; see the notes after them.", "values": {"magnetic_order": "ferrimagnetic", "kind_of_order_is_decided_in_this_method": true, "net_moment_μB_per_formula_unit": 4.0, "magnetisation_T": 0.38, "site_moments_μB": {"Fe": 3.73, "Mo": -0.29, "O1": 0.09, "O2": 0.09}, "spin_polarisation_at_fermi_level_percent": -100, "whole_band_gap_of_the_insulating_spin_eV": 2.01, "list_of_orders": [{"order": "parallel spins on Fe with Mo opposed", "energy_meV_per_magnetic_atom": 0}, {"order": "spins opposed in 1/4 of the Fe–Fe pairs at 5.55 Å and 1/4 at 5.59 Å", "energy_meV_per_magnetic_atom": 64}, {"order": "spins opposed in half of the Fe–Fe pairs at 5.55 Å and half at 5.59 Å", "energy_meV_per_magnetic_atom": 130}, {"order": "spins opposed in none of the Fe–Fe pairs at 5.55 Å and all at 5.59 Å", "energy_meV_per_magnetic_atom": 168}, {"order": "spins opposed in all of the Fe–Fe pairs at 5.55 Å and half at 5.59 Å", "energy_meV_per_magnetic_atom": 168}]}, "measured": ["The measured magnetic order is ferrimagnetic, with small Mo moments opposite to those of Fe, by neutron diffraction, on a powder, for the crystal whose published structure has space group I4/mmm (quoted by Ziese, arXiv:cond-mat/0111263, 2001).", "The measured net moment is 3.8 ± 0.1 μB per formula unit, with Fe on 4.7% of the Mo sites, at 5 K, by SQUID magnetometry, on a polycrystal, for the crystal whose published structure has space group I4/mmm (Yasukawa et al., arXiv:cond-mat/0305679, 2003).", "Another published value of the net moment is about 4 μB per formula unit, at 10 K, by SQUID magnetometry, on a film, for the crystal whose published structure has space group I4/mmm (Westerburg et al., arXiv:cond-mat/0001398, 2000).", "A real order can be non-collinear, or repeat over a longer distance than any of the few arrangements that are calculated.", "A measured moment includes the orbital part, which a calculation without spin–orbit coupling leaves out.", "Measured: saturation magnetisation 0.339 T (tetragonal double perovskite, low temperature).", "Measured: saturation magnetisation 0.339 T (tetragonal double perovskite, low-temperature limit).", "Measured: saturation magnetisation 0.25 T (298 K).", "Measured: saturation moment per atom 0.37 μB (tetragonal double perovskite, polycrystal, 8.8% Fe/Mo antisite disorder, magnetisation curve).", "Measured: saturation moment per atom 0.36 μB (low temperature).", "Measured: saturation moment per atom 0.36 μB (double perovskite)."], "structure": {"cell": {"a": 5.557, "c": 7.935}, "sites": [["Sr", "4d", 0, 0.5, 0.25], ["Fe", "2a", 0, 0, 0], ["Mo", "2b", 0, 0, 0.5], ["O", "4e", 0, 0, 0.2554], ["O", "8h", 0.2254, 0.2851, 0]], "relaxed_in": "r²SCAN", "starting_structure": "a calculated one from the Materials Project"}, "ground_state": {"method": "r²SCAN", "program": "dft", "energy_above_hull_meV_per_atom": 0}, "notes_on_the_results": {"notes": ["By their coarse meshes of k-points, the list's energies can be several meV off.", "The polarisation is averaged over about 0.1 eV, and is negative since it favours the minority spin.", "In r²SCAN+U the crystal comes out antiferromagnetic instead.", "The pairs that O bridges at over 140° are Fe–O–Mo at 3.93 Å (166°) and 3.97 Å (180°), all opposed.", "This is the lowest state found from eight collinear starts. The list's distances and energies, per Fe, are from rougher runs with fewer k-points, on the structure relaxed from parallel spins. With the two compared states relaxed and with the full k-points, the best other state of short period whose large spins aren't parallel (spins opposed in half of the pairs at 5.55 Å and half at 5.59 Å) lies 122 meV per Fe higher. An order that turns over less often, as with two layers up and two down, or unevenly, as with one spin in four, lies closer to parallel spins, at +46 meV per Fe with the full k-points, but isn't counted as the best other state. The list leaves out the state without moments, which lies at +1123.", "The Fe ions lie on a symmetry axis and, by a rough count from the net moment, may have their d level partly filled. Uniform strains that split it led to no clearly lower state, but no run started from a Jahn–Teller distortion that alternates from ion to ion. So r²SCAN could have missed a gap that needs such a distortion, or an order of the orbitals or charges.", "It is a half-metal, with its gap in the majority spin."]}}